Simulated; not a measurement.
{"formula": "NaTlPuCl6", "space_group": "P-31c", "property": "relaxed structure and formation energy", "method": {"name": "r²SCAN+U (U = 1 eV on Pu)", "program": "dft", "known_error": "On 18 oxides and halides of Np and Pu in our tests, each left out of the fit of its elements' energies, it missed measured formation enthalpies by 0.04 eV per atom on average, but, partly against estimated enthalpies, it put some halides 0.05 to 0.27 too low."}, "notes": ["A learned potential took the relaxation's first steps, and DFT finished it. No distortion of lower symmetry was looked for, except any that an order of spins or orbitals brings, so the crystal may be unstable against one.", "The values with spin–orbit coupling rest on a further run, with no atom moved and the spins started along c. All the others leave it out.", "The hull is built from a list of measured and predicted phases of these elements, in the same method. Most of those were relaxed by a learned potential and then loosely by DFT, which in a few left the potential's cell as it was.", "The energies of the metals with a U, and of O₂, F₂ and Cl₂, each have a shift that is fitted to measured formation enthalpies.", "The density takes Pu's mass number as 244.", "The formation energy is relative to bcc Na, hcp Tl, Pu's fitted energy and Cl₂'s fitted energy.", "Our list of phases has no other structure of this formula, so none was compared.", "The moments on plutonium are the spins alone, without the orbital moment, which opposes the spin and is usually as large or larger. The real moments on plutonium, and their order, may be quite different, or they may vanish.", "Plutonium has no stable isotope, so this crystal is radioactive.", "The formation energy isn't corrected for spin–orbit coupling.", "In our tests on NpO₂ and PuO₂, the gap in r²SCAN+U was 0.9 to 1.4 eV too narrow (against the measured gaps in McCleskey et al., J. Appl. Phys. 113, 013515, 2013).", "r²SCAN+U can choose the wrong magnetic order, or give one to a crystal that really has none."], "caution": "Some of these results are doubtful; see the notes after them.", "structure": {"cell": {"a": 7.113, "c": 13.34}, "sites": [["Na", "2c", "1/3", "2/3", 0.25], ["Tl", "2b", 0, 0, 0], ["Pu", "2d", "2/3", "1/3", 0.25], ["Cl", "12i", 0.0199, 0.3756, 0.6391]], "relaxed_in": "r²SCAN+U (U = 1 eV on Pu)", "before_relaxation": {"source": "a calculated one from the Alexandria database", "space_group": "P-31c", "cell": {"a": 7.162, "c": 13.654}, "sites": [["Na", "2c", "1/3", "2/3", 0.25], ["Tl", "2b", 0, 0, 0], ["Pu", "2d", "2/3", "1/3", 0.25], ["Cl", "12i", 0.0258, 0.3771, 0.6407]]}}, "values": {"formation_energy_eV_per_atom": -1.883, "energy_above_hull_meV_per_atom": 8, "band_gap_eV": 1.3, "gap_is_direct": false, "least_direct_gap_eV": 1.35, "density_g_per_cm3": 3.89, "volume_Å3_per_atom": 32.48, "magnetic_order": "ferromagnetic", "kind_of_order_is_decided_in_this_method": false, "net_moment_μB_per_formula_unit": 4.0, "band_gap_with_spin_orbit_eV": 1.37, "dimensions_of_bonding": 3, "is_polar": false, "nearest_neighbours_Å": {"Pu–Cl": 2.61, "Na–Cl": 2.8, "Tl–Cl": 3.2}, "neighbours": {"Na": "6 Cl at 2.80 Å [NaCl₆ octahedron, angles 78 to 95°]", "Tl": "6 Cl at 3.20 Å [TlCl₆ octahedron]", "Pu": "6 Cl at 2.61 Å [PuCl₆ octahedron, angles 85 to 93°]", "Cl": "1 Pu at 2.61 Å, 1 Na at 2.80 Å and 1 Tl at 3.20 Å"}, "lowest_mixture_of_other_formulas": [{"formula": "Na2PuCl6", "space_group": "P4_2/mnm", "share_of_atoms": 0.5, "formation_energy_eV_per_atom": -2.075, "structure_is_from": "OQMD"}, {"formula": "Tl2PuCl5", "space_group": "Pnma", "share_of_atoms": 0.333, "formation_energy_eV_per_atom": -1.865, "structure_is_from": "Alexandria"}, {"formula": "TlCl3", "space_group": "C2/m", "share_of_atoms": 0.111, "formation_energy_eV_per_atom": -0.859, "structure_is_from": "the Materials Project"}, {"formula": "PuCl3", "space_group": "P6_3/m", "share_of_atoms": 0.056, "formation_energy_eV_per_atom": -2.461, "structure_is_from": "the Materials Project"}], "energy_above_that_mixture_meV_per_atom": 8}, "notes_on_the_results": {"notes": ["Through its 6 Cl, Na shares edges with 3 Pu, and corners with 6 Tl. Through its 6 Cl, Tl shares corners with 6 Na and 6 Pu. Through its 6 Cl, Pu shares edges with 3 Na, and corners with 6 Tl.", "The magnetic order is undecided, since the lowest states are too close to rank with confidence. The spins lie 7.1 Å or more apart and hardly couple, so they would be paramagnetic at all but the lowest temperatures.", "An order of the f orbitals strains the crystal by up to 1.3% and shifts atoms by up to 0.05 Å, which is averaged out in the structure that is given.", "Occupations of the f shells' natural orbitals, out of 1 for each spin, with U = 1 eV on Pu: Pu, majority 0.99 × 4, 0.20, 0.18, 0.08 and minority 0.12, 0.11, 0.09, 0.04 × 2, 0.03, 0.00. These 5f orbitals are found without spin–orbit coupling, which would mix them, so the real states are combinations of them.", "The electrons with a U may settle in several states, and this is the lowest that a search found in this cell. The orbitals with a U have less symmetry than the starting structure, and the atoms were free to follow. An order of f orbitals can distort a crystal far more here than it really does.", "The band gap runs from the top of the valence bands at Γ in the minority spin to the bottom of the conduction bands at M in the other. The least direct gap within one spin lies at Γ."]}, "run_times": {"relaxation_and_ground_state": ["The learned potential PET-OMat, first guess at the structure, which DFT may not use (18 atoms): 8 s on 4 vCPUs (Intel Xeon).", "r²SCAN+U single point, 8 runs (18 atoms, spin-polarised): from 18 s (8 k-points, light settings) to 95 s (32 k-points) on 4 vCPUs, summing to 6.6 min.", "r²SCAN+U single point, 9 runs (spin-polarised, light settings): from 21 s (18 atoms, 24 k-points) to 61 s (36 atoms, 12 k-points) on 16 vCPUs (Intel Xeon), summing to 5.2 min.", "r²SCAN+U search for the lowest filling of the orbitals, 3 runs (18 atoms, spin-polarised, light settings): from 19 s (4 k-points) to 7.6 min (2×2×2 k-mesh) on 4 vCPUs, summing to 13 min.", "r²SCAN+U relaxation, 5 runs (18 atoms, spin-polarised): from 29 s (16 k-points, 2 steps) to 13 min (32 k-points, 14 steps) on 16 vCPUs, summing to 25 min.", "r²SCAN+U single point with band energies, 3 runs (18 atoms, spin-polarised): from 26 s (12 k-points, bands at 14 k-points) to 2.1 min (60 k-points, bands at 56 k-points) on 16 vCPUs (Intel Xeon), summing to 3.5 min.", "r²SCAN+U+SOC single point with band energies (18 atoms, 12 k-points, bands at 14 k-points): 6.3 min on 16 vCPUs (Intel Xeon).", "Together these used 12 vCPU-hours."]}}